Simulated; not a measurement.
{"formula": "Hf4AgAu", "space_group": "P4/mmm", "property": "relaxed structure and formation energy", "method": {"name": "r²SCAN", "program": "dft", "known_error": "On alloys and other crystals with few anions or none in our tests, it missed measured formation enthalpies by 0.05 eV per atom and volumes by 1.5% on average. Its competing phases and elements may have used any of our builds. Put on one zero, their energies agreed within 0.13 meV per atom in nine of ten, but about one magnetic run in fifty ended in another state."}, "notes": ["A learned potential took the relaxation's first steps, and DFT finished it. No distortion of lower symmetry was looked for, except any that an order of spins or orbitals brings, so the crystal may be unstable against one.", "The values with spin–orbit coupling rest on a further run, with no atom moved. All the others leave it out.", "The hull is built from a list of measured and predicted phases of these elements, in the same method. Most of those were relaxed by a learned potential and then loosely by DFT, which in a few left the potential's cell as it was.", "In our tests the cohesive energies of 22 transition metals missed by 0.4 eV per atom on average, and a compound carries its elements' errors in proportion.", "The states at the Fermi level are averaged over about 0.1 eV.", "A label such as Hf1 counts that element's sites, in the structure's order.", "The formation energy is relative to hcp Hf, fcc Ag and fcc Au.", "Our list of phases has no other structure of this formula, so none was compared."], "structure": {"cell": {"a": 3.218, "c": 11.811}, "sites": [["Hf", "2g", 0, 0, 0.3389], ["Hf", "2h", 0.5, 0.5, 0.1654], ["Ag", "1a", 0, 0, 0], ["Au", "1d", 0.5, 0.5, 0.5]], "relaxed_in": "r²SCAN", "before_relaxation": {"source": "a calculated one from the Alexandria database", "space_group": "P4/mmm", "cell": {"a": 3.226, "c": 11.912}, "sites": [["Hf", "2g", 0, 0, 0.3382], ["Hf", "2h", 0.5, 0.5, 0.1665], ["Ag", "1a", 0, 0, 0], ["Au", "1d", 0.5, 0.5, 0.5]]}}, "values": {"formation_energy_eV_per_atom": -0.283, "energy_above_hull_meV_per_atom": 0, "cohesive_energy_eV_per_atom": 5.57, "band_gap_eV": 0.0, "states_at_fermi_level_per_eV_per_atom": 0.32, "unenhanced_sommerfeld_coefficient_mJ_per_K2_per_mol_of_atoms": 0.76, "density_g_per_cm3": 13.83, "volume_Å3_per_atom": 20.38, "magnetic_order": "none", "formation_energy_with_spin_orbit_eV_per_atom": -0.292, "band_gap_with_spin_orbit_eV": 0.0, "states_at_fermi_level_with_spin_orbit_per_eV_per_atom": 0.32, "dimensions_of_bonding": 3, "is_polar": false, "nearest_neighbours_Å": {"Hf–Au": 2.97, "Hf–Ag": 3.0}, "neighbours": {"Hf1": "4 Au at 2.97 Å and 8 Hf (4 at 3.06 and 4 at 3.22 Å) [cuboctahedron]", "Hf2": "4 Ag at 3.00 Å and 8 Hf (4 at 3.06 and 4 at 3.22 Å) [cuboctahedron]", "Ag": "8 Hf at 3.00 Å and 4 Ag at 3.22 Å [cuboctahedron]", "Au": "8 Hf at 2.97 Å and 4 Au at 3.22 Å [cuboctahedron]"}, "lowest_mixture_of_other_formulas": [{"formula": "Hf2Ag", "space_group": "I4/mmm", "share_of_atoms": 0.5, "formation_energy_eV_per_atom": -0.105, "structure_is_from": "the Materials Project"}, {"formula": "Hf2Au", "space_group": "I4/mmm", "share_of_atoms": 0.5, "formation_energy_eV_per_atom": -0.461, "structure_is_from": "the Materials Project"}], "energy_above_that_mixture_meV_per_atom": 0}, "notes_on_the_results": {"notes": ["No lower state came from starting with parallel spins."]}, "run_times": {"relaxation_and_ground_state": ["The learned potential PET-MAD, first guess at the structure, which DFT may not use (6 atoms): 11 s on 4 vCPUs (AMD EPYC).", "r²SCAN single point, 5 runs (6 atoms): from 9 s (256 k-points, light settings) to 14 s (726 k-points) on 4 vCPUs (AMD EPYC), summing to 55 s.", "r²SCAN relaxation (6 atoms, 288 k-points, 5 steps): 14 s on 4 vCPUs (AMD EPYC).", "r²SCAN single point with band energies (6 atoms, 392 k-points, bands at 168 k-points): 23 s on 4 vCPUs (AMD EPYC).", "r²SCAN single point with density of states (6 atoms, 243 k-points, 1,944-point k-mesh for the density of states): 17 s on 4 vCPUs (AMD EPYC).", "r²SCAN+SOC single point with density of states (6 atoms, 243 k-points, 1,944-point k-mesh for the density of states): 22 s on 16 vCPUs (AMD EPYC).", "Together these used 14 vCPU-minutes."]}}